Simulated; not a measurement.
{"formula": "V4O5F7", "space_group": "P2_1", "property": "effective masses", "method": {"name": "r²SCAN+U without spin–orbit coupling or phonons, as the bare bands' conductivity masses, averaged over each edge's carriers at 300 K", "program": "The DFT code and BoltzTraP2 26.3.1"}, "notes": ["A carrier's mass is the harmonic mean over directions.", "The distance to the next band is the least at one k-point, among the states within 0.1 eV of the edge.", "The moments are held in their order, which a real crystal may have lost at 300 K. Another order, even of nearly the same energy, can halve or double a heavy mass.", "Values are capped at 50 mₑ. A heavier mass is only rough, and the interpolation's noise can make it far too light.", "These masses can depend strongly on the U, and with the same U two codes differed by a quarter in one of our tests. Real carriers in such a crystal may hop as small polarons, which are left out.", "The remaining notes are on the crystal's structure and ground state.", "In our tests on five chlorides and bromides, the gap in r²SCAN with a U was up to 1.5 eV too narrow. We have tested no fluoride, whose gap may be several eV too narrow.", "r²SCAN+U can choose the wrong magnetic order, or give one to a crystal that really has none.", "A U can give moments to a compound with one d electron that really has none, as it does the metal SrVO₃, and VO₂, whose ions really pair.", "With a U, an order of the d orbitals can distort a crystal far more than it really does."], "caution": "Some of these results are doubtful; see the notes after them.", "structure": {"cell": {"a": 8.822, "b": 5.126, "c": 9.162, "beta": 108.38}, "sites": [["V", "2a", 0.1122, 0, 0.1446], ["V", "2a", 0.145, 0.4734, 0.6136], ["V", "2a", 0.3554, 0.9335, 0.8805], ["V", "2a", 0.3763, 0.4504, 0.3626], ["O", "2a", 0.0042, 0.0638, 0.2539], ["O", "2a", 0.2504, 0.9012, 0.9954], ["O", "2a", 0.2514, 0.402, 0.5008], ["O", "2a", 0.2929, 0.6912, 0.7551], ["O", "2a", 0.299, 0.1976, 0.2539], ["F", "2a", 0.0475, 0.286, 0.0021], ["F", "2a", 0.0472, 0.7834, 0.5008], ["F", "2a", 0.2067, 0.1837, 0.7548], ["F", "2a", 0.2081, 0.6846, 0.2437], ["F", "2a", 0.447, 0.7819, 0.4925], ["F", "2a", 0.4556, 0.2853, 0.999], ["F", "2a", 0.491, 0.0781, 0.7513]], "relaxed_in": "r²SCAN+U (U = 1 eV on V)", "starting_structure": "a calculated one from the Materials Project"}, "values": {"electron_mass_mₑ": 21, "electron_masses_by_direction_mₑ": {"at 3° from c": 17, "at 3° from the normal to the bc plane": 23, "along b": 24}, "electron_density_of_states_mass_mₑ": 14, "effective_density_of_conduction_states_at_300_K_per_cm3": 1.3e+21, "distance_to_the_next_conduction_band_of_its_spin_eV": 0.0, "hole_mass_mₑ": 8.0, "hole_masses_by_direction_mₑ": {"along b": 2.7, "along [101]": "over 50", "at 2° from [10−1]": "over 50"}, "hole_density_of_states_mass_mₑ": 12, "effective_density_of_valence_states_at_300_K_per_cm3": 1e+21, "distance_to_the_next_valence_band_of_its_spin_eV": 0.0}, "ground_state": {"method": "r²SCAN+U", "program": "dft", "energy_above_hull_meV_per_atom": 11, "magnetic_order": "antiferromagnetic"}, "notes_on_the_results": {"notes": ["Holes: 2.68 mₑ along b, 350 along [101] and over 3500 at 2° from [10−1], with a harmonic mean of 7.97. Their density-of-states mass, with all bands and valleys, is 11.8 mₑ. Two bands of one spin meet at the edge, to within 5 meV.", "The gap of these bands, 1.36 eV, is well under HSE06's, 2.84, but HSE06 can overstate the gaps of such compounds, so either may be the nearer.", "The magnetic cell is twice as large as the crystal's primitive cell. That folds the bands, so the next band can be the same one, brought from another wavevector.", "The remaining notes are on the crystal's structure and ground state.", "The crystal's relaxation began in space group C2 with 16 atoms in the primitive cell, and didn't keep that symmetry."], "on_the_method": {"known_error": "We have no test on magnets or on bands as narrow as its electrons' and holes', whose masses depend strongly on the functional and the U, and whose real carriers often hop as small polarons."}}, "run_times": {"this_property": ["r²SCAN+U single point with band energies, 9 runs (64 atoms, 48 k-points, spin-polarised): from 2.4 min (bands at 2 k-points) to 15 min (bands at 160 k-points) on 16 vCPUs (Intel Xeon), summing to 81 min.", "BoltzTraP2, band interpolation and Boltzmann transport (64 atoms, 26 bands, 413 irreducible k-points): 4 s on 4 vCPUs (AMD EPYC).", "Together these used 22 vCPU-hours."]}}